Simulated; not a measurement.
{"formula": "C12H28O4P2PtS4", "space_group": "P-1", "property": "Bader charges", "method": {"name": "r²SCAN+rVV10, with Bader's analysis of the density", "program": "our DFT code", "known_error": "In our tests on over 100 crystals, our DFT code's and VASP's mean charges of an element differed by 0.01 e in the median, and by about 0.3 e at most, in perchlorates, where our DFT code's match a calculation with all the electrons."}, "notes": ["Sites are numbered by element in the order of the structure's list, and are given only where an element's atoms differ by 0.05 e or more.", "A Bader charge is not an oxidation state: in a salt it's usually smaller, and in an alloy it also counts how the atoms share the space.", "Our own script averages the atoms' charges, and gives any maximum of the density on a bond between two like atoms of a non-metal or metalloid to those atoms.", "The values leave out spin–orbit coupling.", "The remaining notes are on the crystal's structure and ground state.", "In a crystal of molecules, the gap in r²SCAN+rVV10 was typically 35 to 45% narrower than by G₀W₀ in our tests."], "values": {"mean_charges_e": {"Pt": 0.26, "H": 0.03, "C": 0.13, "P": 2.65, "O": -1.35, "S": -0.64}, "charges_of_unlike_sites_e": {"H1": 0.01, "H2": 0.04, "H3": 0.03, "H4": 0.05, "H5": 0.02, "H6": 0.01, "H7": 0.04, "H8": 0.04, "H9": 0.05, "H10": 0.06, "H11": 0.01, "H12": 0.04, "H13": 0.03, "H14": 0.0, "C1": -0.02, "C2": 0.43, "C3": -0.02, "C4": 0.43, "C5": -0.02, "C6": -0.02}, "mean_basin_volumes_Å3": {"Pt": 23.2, "H": 7.0, "C": 9.0, "P": 6.5, "O": 14.9, "S": 29.4}}, "structure": {"cell": {"a": 6.161, "b": 8.22, "c": 10.717, "alpha": 101.08, "beta": 95.54, "gamma": 96.51}, "sites": [["Pt", "1a", 0, 0, 0], ["H", "2i", 0.0104, 0.4235, 0.3135], ["H", "2i", 0.0234, 0.1691, 0.4894], ["H", "2i", 0.0528, 0.5941, 0.0862], ["H", "2i", 0.1102, 0.666, 0.8454], ["H", "2i", 0.1935, 0.4794, 0.7618], ["H", "2i", 0.1928, 0.3646, 0.5216], ["H", "2i", 0.221, 0.2043, 0.3026], ["H", "2i", 0.2794, 0.1979, 0.5883], ["H", "2i", 0.2732, 0.3521, 0.0708], ["H", "2i", 0.3636, 0.7907, 0.5152], ["H", "2i", 0.3994, 0.4366, 0.2289], ["H", "2i", 0.3761, 0.7994, 0.6831], ["H", "2i", 0.4419, 0.5499, 0.1062], ["H", "2i", 0.4351, 0.6182, 0.5794], ["C", "2i", 0.0538, 0.5481, 0.7774], ["C", "2i", 0.1229, 0.5536, 0.1711], ["C", "2i", 0.1937, 0.2294, 0.5038], ["C", "2i", 0.3085, 0.1748, 0.3876], ["C", "2i", 0.3218, 0.4681, 0.1423], ["C", "2i", 0.4511, 0.7548, 0.5969], ["P", "2i", 0.1812, 0.8815, 0.2344], ["O", "2i", 0.1998, 0.706, 0.2702], ["O", "2i", 0.2947, 0.9912, 0.3666], ["S", "2i", 0.1284, 0.0768, 0.8174], ["S", "2i", 0.3289, 0.92, 0.0809]], "relaxed_in": "r²SCAN+rVV10", "starting_structure": "a measured one from the Crystallography Open Database"}, "ground_state": {"method": "r²SCAN+rVV10", "program": "our DFT code", "energy_above_hull_meV_per_atom": 72, "magnetic_order": "none"}, "notes_on_the_results": {"notes": ["The remaining notes are on the crystal's structure and ground state.", "Its volume ends 6% smaller than in the measured structure from which it began. The calculation leaves out thermal and zero-point expansion."]}, "run_times": {"this_property": ["Our DFT code, r²SCAN+rVV10 single point with Bader charges (51 atoms, 84 k-points): 35 s on 16 vCPUs (AMD EPYC)."]}}